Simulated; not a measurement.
{"formula": "C2H9Cl2NNiO4", "space_group": "P2_1", "property": "relaxed structure and formation energy", "method": {"name": "r²SCAN+U+rVV10 (U = 2.4 eV on Ni)", "program": "dft", "known_error": "On molecular and organic crystals with hydrogen in our tests, none with a Hubbard U, it put 14 formation energies 0.1 eV per atom below their measured enthalpies, and made volumes 5% too small, on average. Its competing phases and elements may have used any of our builds. Put on one zero, their energies agreed within 0.13 meV per atom in nine of ten, but about one magnetic run in fifty ended in another state."}, "notes": ["The hull is built from a list of measured and predicted phases of these elements, in the same method. Most of those were relaxed by a learned potential and then loosely by DFT, which in a few left the potential's cell as it was.", "The energies of the metals with a U, and of O₂, F₂ and Cl₂, each have a shift that is fitted to measured formation enthalpies.", "The formation energy leaves out zero-point energy, which matters with so much hydrogen, and in our tests those of compounds rich in N–H bonds lay 0.06 to 0.19 eV per atom below their measured enthalpies.", "An organic compound can lie far above the hull and still keep, since its bonds change only over high barriers.", "The groups are judged by their atoms' distances, and leave out bonds to metals.", "A label such as H1 counts that element's sites, in the structure's order.", "Our list of phases has no other structure of this formula, so none was compared.", "In our tests on oxides of divalent Mn or Ni, the gap in r²SCAN with a U was mostly too narrow, by up to 1.8 eV.", "r²SCAN+U+rVV10 can choose the wrong magnetic order, or give one to a crystal that really has none."], "caution": "Some of these results are doubtful; see the notes after them.", "values": {"formation_energy_eV_per_atom": -0.868, "energy_above_hull_meV_per_atom": 66, "band_gap_eV": 4.01, "gap_is_direct": false, "least_direct_gap_eV": 4.43, "density_g_per_cm3": 2.21, "volume_Å3_per_atom": 9.51, "magnetic_order": "ferromagnetic", "kind_of_order_is_decided_in_this_method": false, "net_moment_μB_per_formula_unit": 2.0, "covalent_groups_of_non_metals_per_formula_unit": {"C2H5NO2": 1, "H2O": 2}, "dimensions_of_bonding": 1, "is_polar": true, "nearest_neighbours_Å": {"H–O": 0.97, "N–H": 1.03, "H–C": 1.09, "C–O": 1.26, "Ni–O": 2.04, "H–Cl": 2.12}, "neighbours": {"N": "3 H at 1.03 Å and 1 C at 1.48 Å", "H1": "1 N at 1.03 Å, facing 1 Cl at 2.19 Å (N–H···Cl 159°)", "H2 and H3": "1 O at 0.97 to 0.98 Å, facing 1 Cl at 2.12 to 2.18 Å (O–H···Cl 173°)", "H4 and H5": "1 N at 1.03 Å, facing 1 Cl at 2.36 to 2.37 Å (N–H···Cl 158 to 165°)", "H6 and H8": "1 C at 1.09 Å", "H7": "1 O at 0.98 Å, facing 1 Cl at 2.27 Å (O–H···Cl 172°)", "H9": "1 O at 0.99 Å, facing 1 O at 1.75 Å (O–H···O 159°)", "Ni": "4 O (1 at 2.04, 1 at 2.06 and 2 at 2.07 Å) and 2 Cl at 2.36 and 2.49 Å [NiO₄Cl₂ octahedron, angles 82 to 99°]", "C1": "2 H at 1.09 Å (108° apart), 1 N at 1.48 Å and 1 C at 1.51 Å (N–C–C 112°)", "C2": "2 O at 1.26 Å (124° apart) and 1 C at 1.51 Å", "O1 and O3": "2 H at 0.97 to 0.99 Å (107 to 108° apart) and 1 Ni at 2.04 to 2.07 Å", "O2 and O4": "1 C at 1.26 Å and 1 Ni at 2.06 to 2.07 Å (C–O–Ni 125 to 138°)", "Cl1": "3 H (1 at 2.12, 1 at 2.18 and 1 at 2.19 Å) (bonded to other atoms) and 1 Ni at 2.49 Å", "Cl2": "1 H at 2.27 Å (bonded to another atom) and 1 Ni at 2.36 Å"}, "lowest_mixture_of_other_formulas": [{"formula": "NH4Cl", "space_group": "P-43m", "share_of_atoms": 0.316, "formation_energy_eV_per_atom": -0.687, "structure_is_from": "the Materials Project"}, {"formula": "NiCl2·6H2O", "space_group": "C2/m", "share_of_atoms": 0.276, "formation_energy_eV_per_atom": -1.099, "structure_is_from": "the Materials Project"}, {"formula": "NiCl2·4H2O", "space_group": "P2_1/c", "share_of_atoms": 0.197, "formation_energy_eV_per_atom": -1.097, "structure_is_from": "the Materials Project"}, {"formula": "NiCO3", "space_group": "R-3c", "share_of_atoms": 0.132, "formation_energy_eV_per_atom": -1.495, "structure_is_from": "the Materials Project"}, {"formula": "C", "share_of_atoms": 0.079}], "energy_above_that_mixture_meV_per_atom": 66}, "measured": ["Measured at an unlisted temperature: a = 8.203 Å, b = 5.475 Å, c = 8.311 Å and β = 90.97° (Acta Crystallographica C, 2004; COD 2014018). The relaxed volume is 3.1% smaller. In the measured cell, the relaxed fractional coordinates put every atom but H within 0.15 Å of its measured place, and every H within 0.36 Å. A measured place of H is often rough, above all where it was found with X-rays, which hardly see H and put it too near the atom that it is bonded to.", "Measured: volume 9.82 Å³/atom (293 K, diffraction)."], "structure": {"cell": {"a": 8.127, "b": 5.372, "c": 8.282, "beta": 90.51}, "sites": [["N", "2a", 0.1594, 0, 0.3622], ["H", "2a", 0.0751, 0.8752, 0.3153], ["H", "2a", 0.0978, 0.5261, 0.0325], ["H", "2a", 0.1217, 0.6845, 0.8746], ["H", "2a", 0.1298, 0.1749, 0.3211], ["H", "2a", 0.1452, 0.0004, 0.4855], ["H", "2a", 0.3479, 0.7323, 0.3417], ["H", "2a", 0.373, 0.8124, 0.7188], ["H", "2a", 0.4156, 1.0337, 0.3922], ["H", "2a", 0.4704, 0.9071, 0.8729], ["Ni", "2a", 0.2866, 0.2529, 0.8371], ["C", "2a", 0.3292, 0.9293, 0.3167], ["C", "2a", 0.3623, 0.9849, 0.1411], ["O", "2a", 0.1671, 0.5479, 0.938], ["O", "2a", 0.2547, 0.1048, 0.0639], ["O", "2a", 0.4304, 0.9563, 0.7646], ["O", "2a", 0.5032, 0.4129, 0.9178], ["Cl", "2a", 0.0374, 0.0185, 0.7503], ["Cl", "2a", 0.2716, 0.4719, 0.5897]], "relaxed_in": "r²SCAN+U+rVV10 (U = 2.4 eV on Ni)", "before_relaxation": {"source": "a measured one from the Crystallography Open Database", "space_group": "P2_1", "cell": {"a": 8.203, "b": 5.475, "c": 8.311, "beta": 90.97}, "sites": [["N", "2a", 0.1623, 0, 0.3573], ["H", "2a", 0.08, 0.9036, 0.304], ["H", "2a", 0.098, 0.5146, 0.02], ["H", "2a", 0.131, 0.6486, 0.886], ["H", "2a", 0.137, 0.1476, 0.314], ["H", "2a", 0.148, 0.0096, 0.46], ["H", "2a", 0.33, 0.7276, 0.321], ["H", "2a", 0.389, 0.8326, 0.725], ["H", "2a", 0.395, 0.9776, 0.379], ["H", "2a", 0.464, 0.9176, 0.864], ["Ni", "2a", 0.2848, 0.2532, 0.8349], ["C", "2a", 0.326, 0.917, 0.3103], ["C", "2a", 0.3661, 0.9855, 0.1393], ["O", "2a", 0.1532, 0.5339, 0.9303], ["O", "2a", 0.2611, 0.1063, 0.0622], ["O", "2a", 0.4293, 0.9639, 0.7626], ["O", "2a", 0.4983, 0.4204, 0.915], ["Cl", "2a", 0.0412, 0.0185, 0.75], ["Cl", "2a", 0.2735, 0.467, 0.5873]]}}, "notes_on_the_results": {"notes": ["DFT reaches this structure both by itself and after a learned potential has taken the relaxation's first steps. No distortion of lower symmetry was looked for, except any that an order of spins or orbitals brings, so the crystal may be unstable against one.", "Another state ties with parallel spins, which are shown by convention.", "The lowest orders that were compared lie within 1 meV per magnetic atom of each other, so in this method the crystal would order only below about 10 K, if at all, unless other pairs of spins couple more strongly.", "The strongest bonds, judged by their lengths, form chains, and the shortest contact between those is H–Cl at 2.12 Å. Between atoms other than H it is O–Cl at 3.09 Å.", "The formation energy is relative to N₂ molecules, H₂ molecules, Ni's fitted energy, graphite, O₂'s fitted energy and Cl₂'s fitted energy.", "The relaxed crystal is itself among the listed phases, and the Materials Project or the COD lists a sample in its space group.", "The magnetic order is undecided, since the lowest states are too close to rank with confidence.", "The gap depends on the order: in r²SCAN+U+rVV10 and on the same k-points, another state, with opposed spins and no net moment, has a gap that is 0.09 eV wider.", "Occupations of the d shells' natural orbitals, out of 1 for each spin, with U = 2.4 eV on Ni: Ni, majority 1.00 × 5 and minority 1.00 × 3, 0.15, 0.12.", "The band gap runs from the top of the valence bands at a point near k = (0.38, 0, 0.41) in the majority spin to the bottom of the conduction bands at the zone-boundary point k = (0.5, 0, 0) in the other. The least direct gap within one spin lies at a point near k = (0.43, 0, 0.19). Here k is in the reciprocal axes of the conventional cell."]}, "run_times": {"relaxation_and_ground_state": ["The learned potential PET-OMat, first guess at the structure, which DFT may not use (38 atoms): 17 s on 4 vCPUs (AMD EPYC).", "r²SCAN+U+rVV10 single point, 11 runs (spin-polarised): from 8 s (76 atoms, 8 k-points, light settings) to 15 s (38 atoms, 24 k-points) on 16 vCPUs (AMD EPYC), summing to 2.1 min.", "r²SCAN+U+rVV10 single point (38 atoms, 16 k-points, light settings): 17 s on 4 vCPUs (AMD EPYC).", "r²SCAN+U+rVV10 relaxation, 4 runs (spin-polarised): from 35 s (38 atoms, 120 k-points, 2 steps) to 66 s (76 atoms, 60 k-points, 2 steps) on 16 vCPUs (AMD EPYC), summing to 3.0 min.", "r²SCAN+U+rVV10 single point with band energies, 4 runs (38 atoms, 120 k-points, spin-polarised): from 46 s (bands at 30 k-points) to 67 s (bands at 71 k-points) on 16 vCPUs (AMD EPYC), summing to 3.6 min.", "Together these used 2.3 vCPU-hours."]}}